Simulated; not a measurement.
{"formula": "FeP4", "space_group": "P2_1/c", "property": "relaxed structure and ground state", "method": {"name": "BLYP", "program": "dft", "in_general": "The crystal is relaxed with density functional theory in a plane-wave PAW code, using BLYP, a GGA functional, with spin. DFT starts from a learned potential's guess (PET-MAD or PET-OMat) where that lies near the starting structure, and from the starting structure too where the guess goes far. A few collinear magnetic orders are tried wherever a moment survives, and the relaxation keeps the starting symmetry unless such an order lowers it. All this is at 0 K, for perfectly ordered crystals, without zero-point energy, spin–orbit coupling, a Hubbard U or long-range dispersion forces."}, "values": {"volume_Å3_per_atom": 15.5, "density_g_per_cm3": 3.85, "formation_energy_eV_per_atom": -0.257, "band_gap_eV": 0.8, "least_direct_gap_eV": 0.86, "magnetic_order": "none"}, "structure": {"cell": {"a": 4.726, "b": 13.987, "c": 7.182, "beta": 101.61}, "sites": [["Fe", "2a", 0, 0, 0], ["Fe", "4e", 0.1423, 0.1689, 0.3815], ["P", "4e", 0.0759, 0.7247, 0.8631], ["P", "4e", 0.1979, 0.5531, 0.2511], ["P", "4e", 0.2654, 0.6135, 0.6949], ["P", "4e", 0.3455, 0.1075, 0.1471], ["P", "4e", 0.3688, 0.0558, 0.5715], ["P", "4e", 0.4912, 0.2193, 0.971]], "relaxed_in": "BLYP", "starting_structure": "a calculated one from the Materials Project", "before_relaxation": {"space_group": "P2_1/c", "cell": {"a": 4.608, "b": 13.618, "c": 6.985, "beta": 101.53}, "sites": [["Fe", "2a", 0, 0, 0], ["Fe", "4e", 0.1422, 0.1695, 0.3813], ["P", "4e", 0.0733, 0.7249, 0.8643], ["P", "4e", 0.1967, 0.5535, 0.2505], ["P", "4e", 0.264, 0.613, 0.6954], ["P", "4e", 0.3458, 0.1073, 0.1465], ["P", "4e", 0.3687, 0.0559, 0.5707], ["P", "4e", 0.4926, 0.2193, 0.9687]]}}, "notes_on_the_results": {"notes": ["Relaxed FeP₄: space group P2_1/c, 30 atoms in the primitive cell, 15.50 Å³ per atom, 3.85 g/cm³", "Neighbours: Fe1 and Fe2 have 6 P at 2.22 to 2.41 Å [FeP₆ octahedron, angles 78 to 102°]. P1, P2 and P4 have 2 P at 2.21 to 2.29 Å and 2 Fe at 2.27 to 2.41 Å. P3, P5 and P6 have 3 P at 2.21 to 2.35 Å and 1 Fe at 2.22 to 2.31 Å. The shortest Fe–Fe distance is 3.58 Å.", "Formation energy: −0.257 eV per atom, from ferromagnetic bcc Fe (space group Im-3m) and black P (space group Cmce; measured enthalpies usually start from red P or else from white P, which lies higher).", "Magnetism: no moments survive from a start with parallel spins.", "Band gap (BLYP): 0.80 eV, indirect, from a point near k = (0.19, 0, −0.4) to the zone-boundary point k = (0.5, 0, 0). The least direct gap is 0.86 eV, at a point near k = (0.24, 0, −0.33). Here k is in the reciprocal axes of the conventional cell."]}, "run_times": {"this_calculation": ["The learned potential PET-OMat, first guess at the structure, which DFT may not use (30 atoms): 12 s on 4 vCPUs (AMD EPYC).", "BLYP single point (30 atoms, 20 k-points, spin-polarised): 31 s on 4 vCPUs (AMD EPYC).", "BLYP single point, 2 runs (30 atoms): 12 s (96 k-points) and 14 s (80 k-points) on 16 vCPUs (AMD EPYC).", "BLYP relaxation, 2 runs (30 atoms): 10 s (20 k-points, 6 steps) and 23 s (48 k-points, 4 steps) on 16 vCPUs (AMD EPYC).", "BLYP single point with band energies, 2 runs (30 atoms, 56 k-points): 19 s (bands at 26 k-points) and 28 s (bands at 123 k-points) on 16 vCPUs (Intel Xeon).", "Together these used 31 vCPU-minutes."]}}